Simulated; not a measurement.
{"formula": "AgAsSeO6", "space_group": "P312", "property": "band gap", "method": {"name": "HSE06, without phonons or spin–orbit coupling, but for the values that name the coupling", "program": "dft", "known_error": "In our tests on 80 compounds of Cu or Ag, HSE06 missed the measured gap by 0.35 eV on average, and was usually too narrow."}, "values": {"band_gap_eV": 2.03, "gap_type": "indirect", "valence_top_at": "A", "conduction_bottom_at": "Γ", "least_direct_gap_eV": 2.78, "least_direct_gap_at": "Γ", "band_gap_with_spin_orbit_eV": 1.97}, "structure": {"cell": {"a": 4.823, "c": 5.36}, "sites": [["Ag", "1a", 0, 0, 0], ["As", "1d", "1/3", "2/3", 0.5], ["Se", "1f", "2/3", "1/3", 0.5], ["O", "6l", 0.38, 0.0044, 0.3081]], "relaxed_in": "r²SCAN", "starting_structure": "a calculated one from the Alexandria database"}, "ground_state": {"method": "r²SCAN", "program": "dft", "energy_above_hull_meV_per_atom": 42, "band_gap_eV": 0.76, "magnetic_order": "none"}, "notes_on_the_results": {"notes": ["The gap with spin–orbit coupling is HSE06's, less the 0.06 eV that the coupling takes from the gap in r²SCAN on this structure."]}, "run_times": {"this_property": ["HSE06 single point with band energies (9 atoms, 180 k-points, bands at 5 k-points): 31 s on 16 vCPUs (AMD EPYC).", "r²SCAN+SOC single point with band energies (9 atoms, 150 k-points, with a search for the band edges over many further k-points): 23 s on 16 vCPUs (AMD EPYC).", "Together these used 14 vCPU-minutes.", "Of these, the runs added for a study of the band edges with spin–orbit coupling (methods run: r²SCAN+SOC) used 6.1 vCPU-minutes.", "A calculation may also rest on runs that weren't added for it."]}}